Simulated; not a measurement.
{"formula": "In3GaO6", "space_group": "Ia-3", "property": "core-level shift in X-ray photoemission", "of": {"line": "O 1s", "reference": "IrO₂, in space group 136"}, "method": {"name": "r²SCAN without spin–orbit coupling, with a core electron taken out of one atom in a supercell of 40 atoms, and the valence electrons relaxed (ΔSCF). Our own script subtracts the reference crystal's result", "program": "VASP 6.6.1, with our DFT code and pydefect 0.10.1 for a charged supercell's images", "known_error": "In our tests on 16 lines of oxides with a gap, 11 shifts were 0.4 to 1.5 eV above the measured ones, by 1.1 on average, and the others, which were Ti's and those of the narrow-gap Bi₂O₂Se, were up to 0.8 below them."}, "notes": ["The hole leaves the supercell charged. The screening part includes a correction of +0.62 eV for its periodic images, with the electrons' permittivity of 4.3 that our DFT code gives in r²SCAN.", "Counted from the valence band's top, as the known error's measurements of such crystals are too, a shift tells as much of that top as of the atom's charge. Counted from the Fermi level, as most spectra are, the line would lie higher by up to that top's real distance from the conduction band. The top is r²SCAN's, whose error differs between kinds of state, so a small shift between two crystals with unlike tops may be the functional's.", "A positive shift is a higher binding energy than the reference's. The initial-state part is from the level's depth in the ground state, and the screening part is positive where the hole is screened less well than in the reference. Satellites, vibrations and surfaces are left out.", "The level's depth is from the crystal's own cell, and the screening part from two runs of the supercell with the same settings, with the hole and without. There the hole's atom is a species of its own, and the others may have softer PAW files.", "The reference was calculated at its measured structure.", "The remaining notes are on the crystal's structure and ground state.", "The gap of an oxide of Zn, Cd, In or tetravalent Sn in r²SCAN is often half the real one."], "caution": "The crystal's structure or ground state is in some doubt; see the notes after the results.", "structure": {"cell": {"a": 9.935}, "sites": [["In", "24d", 0.2864, 0, 0.25], ["Ga", "8a", 0, 0, 0], ["O", "48e", 0.0868, 0.1331, 0.6291]], "relaxed_in": "r²SCAN", "starting_structure": "an ordered model of a disordered alloy, made by putting other elements into a structure from the Materials Project or the Crystallography Open Database and relaxing it with the learned potential PET-OMat"}, "values": {"binding_energy_from_the_valence_band_top_eV": 528.02, "binding_energy_shift_eV": -1.98, "initial_state_part_eV": -3.35, "screening_part_eV": 1.37, "counted_from": "the valence band's top", "reference_counted_from": "the Fermi level"}, "ground_state": {"method": "r²SCAN", "program": "our DFT code", "energy_above_hull_meV_per_atom": 39, "magnetic_order": "none"}, "notes_on_the_results": {"notes": ["The remaining notes are on the crystal's structure and ground state.", "Another structure of this formula, one from Alexandria in space group R-3, lies 19 meV per atom below the crystal."]}, "run_times": {"this_property": ["Our DFT code, r²SCAN DFPT permittivity and Born charges with their ground state (40 atoms, 32 k-points, further k-points of its own for the field's response): 67 s on 16 vCPUs (AMD EPYC).", "pydefect, image-charge correction: 3 s on 4 vCPUs (AMD EPYC).", "Its runs, timed or not, include those on its reference."]}}